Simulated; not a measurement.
{"material": "amorphous SiO₂/largely crystalline HfO₂ with an oxide layer of 50% Hg and 50% La", "family": "dipole layers between amorphous silica and largely crystalline hafnia", "design": {"dopant": "La", "codopant": "Hg", "share": 50}, "added_cations_1e14_per_cm2": {"Hg": 3.63, "La": 3.63}, "method": "Learned potentials made this structure. NEP89 quenched the two films, and PET-MAD relaxed them, and then, with every mass set to 25 u, melted the middle of the stack at 5000 K, held it at 3200 K for 4.5 ps, cooled it to 1400 K in 9 ps and then to 100 K, and relaxed it. r²SCAN at 500 eV (PAW, Γ point, dipole correction) then relaxed it for up to 12 steps, towards 0.12 eV/Å. Atoms tagged 0 stayed where the potentials put them, and those tagged 2 moved as one body. The undoped stacks' and crystalline oxides' values were calculated beforehand in the DFT code, with the same PAW files. A threshold shift is the vacuum step of a blank, which is the same stack with a layer of HfO₂, less this stack's.", "check_against_measurements": "This method missed its check: for six elements, differences between mean shifts were 0.32 V off, where 0.25 was allowed and predicting no change gives 0.44. That supports a large change's direction, and not its size. The other quantities are unchecked. No measured shift was compared for Hg.", "limits": "There is no silicon channel, gate metal or fixed charge, and the layer was put at the interface by hand. The potentials have no explicit long-range electrostatics. PET-MAD's energies favour large dipoles more than r²SCAN's do, so it probably exaggerates differences between layers. The slab's free faces can set its gap. The melt's height is fixed by an assumed volume for each oxide, which the added thickness mostly repeats.", "note": "This is one small glass. Its step scatters from glass to glass by 0.6 to 1.2 V, depending on the layer, so only the mean of many is a prediction. A state's shares are as the DFT code divides it among the atoms, and another division would give other shares.", "zero_of_the_shifts": "The blank only adds HfO₂ to HfO₂, which should shift nothing, yet its vacuum step lies 0.26 ± 0.05 V from that of the stack with no layer, for an unknown cause. So the zero of these shifts is unsure by about that much, and those from the blank were mostly more negative than the measured ones.", "r2SCAN": {"vacuum_step_hafnia_less_silica_eV": -1.208, "slab_gap_eV": 2.933, "highest_filled_state_shares": {"O": 0.93, "Si": 0.01, "Hf": 0.03, "La": 0.01, "Hg": 0.02}, "lowest_empty_state_shares": {"O": 0.37, "Si": 0.02, "Hf": 0.01, "La": 0.03, "Hg": 0.58}, "threshold_shift_V": -0.791, "largest_force_left_eV_per_angstrom": 0.103, "dopants": {"Hg": {"effective_coordination_number": 1.55, "oxygen_bond_angstrom": 2.05, "share_of_its_oxygens_on_Si": 0.67, "share_of_its_oxygens_on_Hf": 0.17}, "La": {"effective_coordination_number": 6.08, "oxygen_bond_angstrom": 2.434, "share_of_its_oxygens_on_Si": 0.32, "share_of_its_oxygens_on_Hf": 0.58}}, "Si_O_Si_bridges": 43, "oxygens_on_one_Si": 10, "O_O_bonds": 1}, "HSE06_on_that_structure": {"vacuum_step_hafnia_less_silica_eV": -1.274, "slab_gap_eV": 4.046}, "structure_from_the_learned_potentials": {"cell_angstrom": [10.5, 10.5, 29.0], "elements": "O O O O Si O O Si O O O Si O O Si O O Si O O O O O O O O O O Si O Si O Si O O Si O Si O O O O Si O Si O O Si O O Si Si Si O O Si O O O O O Si Si O Si Si O Si Si Si O O O O O O O O O O O Hf Hf O Hf Hf O O O O O O O O O O O O O Hf O Hf O Hf O O O Hf O O O O Hf O O O O O Hf O Hf O Hf Hf Hf Hf Hf Hf Hf Hf O O O Hf Hf O O Hf O O O Hf O Hf La O O O Hg O La O Hg O O O O La La Hg Hg O", "tags": "101111010100111100110011010010011000100010010101010101110000000101001001112111112221212111222121222222121211122211112212112111112122122222221112111111111111111111", "positions_angstrom": [[1.136, 1.962, 9.774], [8.316, 8.392, 5.336], [4.728, 4.41, 12.499], [1.519, 0.465, 11.899], [1.238, 1.998, 11.404], [7.773, 2.334, 11.656], [6.318, 6.711, 5.157], [8.155, 8.661, 16.656], [1.421, 1.264, 5.411], [6.635, 0.618, 10.099], [6.534, 1.057, 5.836], [5.37, 5.598, 5.849], [4.893, 9.205, 10.222], [4.297, 5.069, 9.453], [8.884, 8.864, 11.326], [8.924, 4.748, 12.179], [9.181, 1.003, 5.477], [1.27, 0.757, 8.708], [8.297, 10.197, 12.01], [10.335, 2.522, 12.037], [0.269, 9.429, 5.612], [5.67, 9.144, 5.644], [8.399, 7.504, 12.097], [3.395, 7.385, 9.176], [2.613, 5.385, 7.452], [6.728, 5.683, 11.214], [7.86, 4.992, 8.013], [8.038, 2.604, 7.194], [5.502, 5.785, 12.299], [3.978, 0.631, 5.612], [2.709, 4.539, 6.068], [9.103, 6.168, 9.975], [3.89, 8.002, 10.603], [3.137, 3.019, 6.365], [5.168, 0.045, 7.909], [8.206, 8.943, 8.236], [1.298, 9.861, 9.502], [0.126, 0.5, 5.994], [1.202, 4.577, 5.475], [2.591, 0.856, 7.781], [2.391, 3.006, 11.864], [9.595, 8.329, 7.657], [6.825, 8.054, 5.918], [4.572, 7.038, 11.72], [2.78, 1.459, 6.28], [4.081, 1.193, 10.141], [8.992, 4.563, 5.674], [8.284, 6.041, 11.385], [10.44, 6.802, 5.683], [7.896, 9.952, 15.721], [10.389, 5.257, 6.156], [1.359, 9.56, 11.089], [3.793, 6.082, 8.292], [10.485, 8.832, 11.486], [9.302, 3.629, 9.833], [7.146, 0.818, 11.646], [3.939, 5.173, 5.18], [8.042, 10.459, 7.67], [7.034, 8.044, 7.547], [0.086, 0.824, 7.607], [4.993, 6.322, 7.249], [9.786, 8.22, 6.042], [7.77, 4.099, 6.663], [8.293, 8.856, 9.825], [9.235, 4.966, 8.882], [5.176, 0.153, 9.54], [6.305, 4.276, 6.005], [5.329, 0.082, 6.286], [9.046, 3.291, 11.417], [7.97, 1.132, 6.558], [10.423, 5.112, 7.791], [2.59, 8.579, 11.409], [0.047, 2.341, 19.115], [3.383, 9.134, 18.168], [5.725, 7.241, 23.789], [3.518, 7.208, 20.236], [9.101, 7.469, 20.272], [2.045, 1.889, 14.739], [7.747, 3.782, 16.56], [8.46, 9.199, 18.226], [8.488, 1.99, 22.027], [1.768, 8.987, 23.415], [4.354, 0.238, 22.316], [4.407, 0.249, 14.886], [9.601, 3.74, 22.316], [9.819, 0.532, 18.491], [5.766, 5.484, 21.833], [5.614, 2.333, 17.936], [6.765, 7.814, 16.458], [1.148, 10.48, 19.215], [8.167, 7.236, 23.841], [2.915, 0.237, 23.84], [3.238, 5.488, 22.028], [8.21, 1.747, 17.992], [0.474, 7.24, 23.787], [0.244, 5.18, 18.836], [5.725, 3.737, 23.791], [0.517, 8.986, 21.83], [2.915, 3.737, 23.843], [1.767, 5.487, 23.415], [8.166, 0.237, 23.839], [7.02, 8.986, 23.416], [0.322, 0.55, 16.653], [1.768, 1.985, 23.415], [5.372, 0.193, 15.99], [0.516, 5.488, 21.829], [3.367, 0.334, 20.366], [2.478, 9.036, 19.885], [5.781, 2.763, 14.942], [3.238, 1.989, 22.027], [8.49, 8.987, 22.026], [8.487, 5.488, 22.025], [6.764, 5.357, 19.715], [4.016, 8.056, 15.499], [8.716, 1.871, 14.822], [5.626, 5.16, 18.135], [8.166, 3.739, 23.843], [5.766, 1.979, 21.833], [7.136, 1.839, 16.02], [0.515, 1.979, 21.831], [7.519, 9.03, 20.095], [6.436, 7.387, 19.6], [7.018, 1.986, 23.417], [9.821, 6.983, 18.493], [4.144, 3.704, 18.486], [6.625, 2.037, 19.596], [1.94, 1.818, 19.924], [2.027, 5.72, 19.757], [4.352, 3.739, 22.319], [9.263, 3.781, 18.09], [2.915, 7.237, 23.841], [5.766, 8.985, 21.833], [6.393, 0.094, 19.755], [9.604, 0.238, 22.314], [7.018, 5.487, 23.417], [3.238, 8.988, 22.026], [0.475, 3.739, 23.785], [4.353, 7.239, 22.316], [5.725, 0.239, 23.789], [0.474, 0.238, 23.787], [3.061, 5.426, 18.1], [0.126, 2.025, 15.353], [8.308, 5.636, 18.384], [9.604, 7.238, 22.314], [4.744, 7.335, 17.721], [9.46, 7.679, 16.594], [5.982, 0.581, 12.712], [2.858, 2.119, 18.141], [4.192, 3.14, 9.702], [9.095, 0.065, 20.3], [4.3, 2.176, 13.396], [2.632, 3.762, 20.106], [2.882, 6.738, 14.475], [7.956, 3.621, 19.893], [10.484, 3.527, 16.52], [1.152, 7.56, 19.209], [5.246, 3.669, 20.172], [2.827, 0.332, 16.646], [5.989, 8.982, 14.426], [2.169, 4.79, 13.026], [6.933, 5.077, 15.209], [6.097, 6.357, 13.748]]}, "structure_after_r2SCAN": {"cell_angstrom": [10.5, 10.5, 29.0], "elements": "O O O O Si O O Si O O O Si O O Si O O Si O O O O O O O O O O Si O Si O Si O O Si O Si O O O O Si O Si O O Si O O Si Si Si O O Si O O O O O Si Si O Si Si O Si Si Si O O O O O O O O O O O Hf Hf O Hf Hf O O O O O O O O O O O O O Hf O Hf O Hf O O O Hf O O O O Hf O O O O O Hf O Hf O Hf Hf Hf Hf Hf Hf Hf Hf O O O Hf Hf O O Hf O O O Hf O Hf La O O O Hg O La O Hg O O O O La La Hg Hg O", "tags": "101111010100111100110011010010011000100010010101010101110000000101001001112111112221212111222121222222121211122211112212112111112122122222221112111111111111111111", "positions_angstrom": [[1.047, 1.959, 9.745], [8.316, 8.392, 5.336], [4.689, 4.497, 12.322], [1.547, 0.527, 11.856], [1.213, 2.052, 11.362], [7.752, 2.387, 11.572], [6.318, 6.711, 5.157], [8.116, 8.838, 16.267], [1.421, 1.264, 5.411], [6.631, 0.656, 10.044], [6.534, 1.057, 5.836], [5.37, 5.598, 5.849], [4.845, 9.265, 10.194], [4.301, 5.118, 9.469], [8.861, 8.912, 11.33], [8.904, 4.79, 12.159], [9.181, 1.003, 5.477], [1.27, 0.757, 8.708], [8.23, 10.236, 11.992], [10.316, 2.546, 12.063], [0.269, 9.429, 5.612], [5.67, 9.144, 5.644], [8.412, 7.535, 12.078], [3.364, 7.418, 9.113], [2.613, 5.385, 7.452], [6.736, 5.752, 11.113], [7.86, 4.992, 8.013], [8.038, 2.604, 7.194], [5.48, 5.859, 12.17], [3.978, 0.631, 5.612], [2.709, 4.539, 6.068], [9.129, 6.188, 9.952], [3.844, 8.056, 10.531], [3.137, 3.019, 6.365], [5.168, 0.045, 7.909], [8.206, 8.943, 8.236], [1.3, 9.859, 9.486], [0.126, 0.5, 5.994], [1.202, 4.577, 5.475], [2.591, 0.856, 7.781], [2.332, 3.15, 11.643], [9.595, 8.329, 7.657], [6.825, 8.054, 5.918], [4.562, 7.108, 11.609], [2.78, 1.459, 6.28], [4.068, 1.245, 10.111], [8.992, 4.563, 5.674], [8.286, 6.084, 11.35], [10.44, 6.802, 5.683], [7.822, 10.13, 15.352], [10.389, 5.257, 6.156], [1.347, 9.608, 11.081], [3.793, 6.082, 8.292], [10.458, 8.937, 11.508], [9.331, 3.647, 9.837], [7.122, 0.887, 11.591], [3.939, 5.173, 5.18], [8.042, 10.459, 7.67], [7.034, 8.044, 7.547], [0.086, 0.824, 7.607], [4.993, 6.322, 7.249], [9.786, 8.22, 6.042], [7.77, 4.099, 6.663], [8.29, 8.876, 9.822], [9.235, 4.966, 8.882], [5.163, 0.201, 9.524], [6.305, 4.276, 6.005], [5.329, 0.082, 6.286], [9.033, 3.333, 11.417], [7.97, 1.132, 6.558], [10.423, 5.112, 7.791], [2.561, 8.604, 11.384], [0.018, 2.519, 18.714], [3.37, 9.326, 17.841], [5.698, 7.438, 23.384], [3.472, 7.399, 19.835], [9.08, 7.654, 19.876], [1.946, 2.055, 14.357], [7.692, 3.927, 16.301], [8.441, 9.365, 17.836], [8.461, 2.186, 21.622], [1.741, 9.183, 23.01], [4.327, 0.435, 21.911], [4.285, 0.42, 14.682], [9.575, 3.936, 21.911], [9.775, 0.713, 18.081], [5.739, 5.681, 21.428], [5.609, 2.5, 17.606], [6.729, 7.984, 16.125], [1.143, 10.67, 18.706], [8.14, 7.432, 23.436], [2.888, 0.434, 23.435], [3.212, 5.685, 21.623], [8.16, 1.911, 17.665], [0.448, 7.436, 23.382], [0.222, 5.377, 18.424], [5.698, 3.934, 23.386], [0.491, 9.182, 21.425], [2.889, 3.934, 23.438], [1.74, 5.684, 23.01], [8.14, 0.434, 23.434], [6.993, 9.183, 23.012], [0.17, 0.744, 16.201], [1.741, 2.182, 23.01], [5.286, 0.325, 15.747], [0.489, 5.685, 21.424], [3.287, 0.527, 19.992], [2.415, 9.221, 19.516], [5.644, 2.95, 14.773], [3.212, 2.186, 21.622], [8.463, 9.184, 21.621], [8.46, 5.685, 21.62], [6.754, 5.551, 19.321], [3.867, 8.253, 15.2], [8.548, 2.095, 14.475], [5.612, 5.342, 17.75], [8.14, 3.936, 23.438], [5.739, 2.176, 21.428], [7.031, 1.984, 15.756], [0.488, 2.175, 21.426], [7.499, 9.214, 19.707], [6.406, 7.571, 19.232], [6.992, 2.182, 23.012], [9.787, 7.188, 18.087], [4.135, 3.881, 18.086], [6.623, 2.23, 19.26], [1.899, 2.023, 19.505], [1.994, 5.902, 19.336], [4.326, 3.935, 21.914], [9.254, 3.97, 17.713], [2.889, 7.434, 23.436], [5.74, 9.182, 21.428], [6.381, 0.286, 19.393], [9.577, 0.435, 21.909], [6.992, 5.684, 23.012], [3.212, 9.184, 21.621], [0.448, 3.936, 23.38], [4.327, 7.436, 21.911], [5.699, 0.435, 23.384], [0.448, 0.434, 23.382], [3.036, 5.607, 17.693], [-0.006, 2.218, 14.897], [8.291, 5.837, 17.994], [9.577, 7.435, 21.909], [4.689, 7.515, 17.382], [9.434, 7.876, 16.175], [5.916, 0.697, 12.607], [2.834, 2.304, 17.741], [4.194, 3.189, 9.701], [9.093, 0.25, 19.904], [4.179, 2.337, 13.243], [2.612, 3.953, 19.704], [2.744, 6.914, 14.204], [7.957, 3.827, 19.542], [10.415, 3.692, 16.105], [1.116, 7.751, 18.791], [5.216, 3.866, 19.784], [2.636, 0.432, 16.335], [5.859, 9.149, 14.153], [2.03, 4.95, 12.781], [6.916, 5.251, 15.01], [6.046, 6.479, 13.591]]}, "run_times": ["melt and quench of 2 cells with the learned potential PET-MAD, 64 runs (162 atoms): 2,483 to 5,645 s each on 4 vCPUs (AMD EPYC, Intel Xeon).", "r²SCAN relaxation, 117 runs (162 atoms): 129 to 1,489 s each on 16 vCPUs (AMD EPYC, Intel Xeon).", "HSE06 single point, 3 runs (162 atoms): 426 to 849 s each on 16 vCPUs (AMD EPYC, Intel Xeon)."]}